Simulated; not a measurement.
{"formula": "MgIrGa4", "space_group": "C2/m", "property": "orbital make-up of the electronic states", "method": {"name": "r²SCAN, with Löwdin's projections of the states", "program": "our DFT code", "known_error": "In our tests on 61 crystals, our DFT code and VASP agreed within 0.05 eV on a centre and 1 point on a share nine times in ten, but another choice of orbitals often changes a share by 10 to 60% of itself, and typically moves a centre by 0.1 eV, or by 0.3 for an early metal's d and 0.7 for a metal's p."}, "notes": ["Our DFT code projects the states on free atoms' orbitals, made orthogonal by Löwdin's method, and our own script averages over energy, so counts and shares are approximate.", "A shell's centre is the mean energy of the middle 80% of its filled states, over all its element's atoms, and its marks are the means around their 10% and 90% points. Its count includes its share of the bonds, so a formally empty shell has one too.", "Energies are from the Fermi level, and states are counted down to −12 eV, or −17 for Ga 4s and Ga 4p. A shell may have gaps between its marks, so its centre is a mean and needn't be a level. Weight in a distant band can pull a mark far out, and the centre too.", "Densities of states are of both spins, and are converged to about 5%, except beside narrow peaks and in dips. Those at the Fermi level are averaged over about 0.1 eV, so beside a steep edge they take in its tail.", "The rest of the states lies in shells that aren't named, such as most elements' outer s, or in no orbital, as between the atoms. Most metals' empty p shells aren't projected on, so their neighbours' counts and shares take in part of that weight.", "These states are calculated without spin–orbit coupling, which would split Ir 5d."], "values": {"filled_shells": {"Ir 5d": {"electrons_per_atom": 8.1, "centre_eV": -3.33, "lower_mark_eV": -5.7, "upper_mark_eV": -1.6}, "Ga 4s": {"electrons_per_atom": 1.1, "centre_eV": -6.85, "lower_mark_eV": -10.4, "upper_mark_eV": -2.0}, "Ga 4p": {"electrons_per_atom": 2.2, "centre_eV": -4.15, "lower_mark_eV": -8.8, "upper_mark_eV": -0.9}}, "states_at_the_fermi_level_per_eV_per_atom": 0.24, "mean_states_per_eV_per_atom_in_ranges_from_the_fermi_level": {"−1.5 to 0 eV": 0.32, "−0.3 to 0 eV": 0.24, "0 to 0.3 eV": 0.22, "0 to 1.5 eV": 0.35}, "shares_at_the_fermi_level_percent": {"Ga 4p": 55, "Ga 4s": 19, "Ir 5d": 15, "the rest": 11}, "states_at_the_fermi_level_per_eV_per_atom_of_its_element": {"Ir 5d": 0.21, "Ga 4s": 0.07, "Ga 4p": 0.2}}, "structure": {"cell": {"a": 12.779, "b": 4.33, "c": 7.492, "beta": 100.84}, "sites": [["Mg", "4i", 0.1454, 0, 0.7318], ["Ir", "2a", 0, 0, 0], ["Ir", "2d", 0, 0.5, 0.5], ["Ga", "4i", 0.0747, 0, 0.3481], ["Ga", "4i", 0.2087, 0, 0.0926], ["Ga", "4i", 0.2959, 0, 0.4568], ["Ga", "4i", 0.4679, 0, 0.1538]], "relaxed_in": "r²SCAN", "starting_structure": "a calculated one from the Alexandria database"}, "ground_state": {"method": "r²SCAN", "program": "our DFT code", "energy_above_hull_meV_per_atom": 89, "magnetic_order": "none"}, "notes_on_the_results": {"notes": ["Within 1.5 eV of the Fermi level the density of states, per eV and atom and averaged over about 0.1 eV, is highest (0.55) at +1.35 eV. Within 1.5 eV of the Fermi level it is lowest (0.20) at −0.35 eV."]}, "run_times": {"this_property": ["Our DFT code, r²SCAN single point with density of states (12 atoms, 405 k-points, 2,304-point k-mesh for the density of states): 1.8 min on 16 vCPUs (Intel Xeon)."]}}